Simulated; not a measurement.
{"material": "amorphous SiO₂/largely crystalline HfO₂ with an oxide layer of 50% Sm and 50% V", "family": "dipole layers between amorphous silica and largely crystalline hafnia", "design": {"dopant": "Sm", "codopant": "V", "share": 50}, "added_cations_1e14_per_cm2": {"Sm": 3.63, "V": 3.63}, "method": "Learned potentials made this structure. NEP89 quenched the two films, and PET-MAD relaxed them, and then, with every mass set to 25 u, melted the middle of the stack at 5000 K, held it at 3200 K for 4.5 ps, cooled it to 1400 K in 9 ps and then to 100 K, and relaxed it. r²SCAN in our DFT code at 500 eV (PAW, Γ point, dipole correction) then relaxed it for up to 12 steps, towards 0.12 eV/Å. Atoms tagged 0 stayed where the potentials put them, and those tagged 2 moved as one body. The undoped stacks' and crystalline oxides' values were calculated beforehand in our DFT code, with the same PAW files. A threshold shift is the vacuum step of a blank, which is the same stack with a layer of HfO₂, less this stack's. The learned potential is poor for open 4f shells, so it melted Y in place of Sm, and only the DFT relaxation tells the two apart. There Sm is trivalent, with its 4f electrons held in the core, so their levels are left out of the gap.", "check_against_measurements": "This method missed its check: for six elements, differences between mean shifts were 0.32 V off, where 0.25 was allowed and predicting no change gives 0.44. That supports a large change's direction, and not its size. The other quantities are unchecked. No measured shift was compared for Sm. No measured shift was compared for V.", "limits": "There is no silicon channel, gate metal or fixed charge, and the layer was put at the interface by hand. The potentials have no explicit long-range electrostatics. PET-MAD's energies favour large dipoles more than r²SCAN's do, so it probably exaggerates differences between layers. The slab's free faces can set its gap. The melt's height is fixed by an assumed volume for each oxide, which the added thickness mostly repeats.", "note": "This is one small glass. Its step scatters from glass to glass by 0.6 to 1.2 V, depending on the layer, so only the mean of many is a prediction. A state's shares are as our DFT code divides it among the atoms, and another division would give other shares.", "caution": "Some of these results are doubtful; see the notes after them.", "zero_of_the_shifts": "The blank only adds HfO₂ to HfO₂, which should shift nothing, yet its vacuum step lies 0.26 ± 0.05 V from that of the stack with no layer, for an unknown cause. So the zero of these shifts is unsure by about that much, and those from the blank were mostly more negative than the measured ones. This layer's mean shift is negative from the blank and positive from the stack with no layer, so the calculation doesn't show which way it moves a threshold.", "threshold_shift_of_all_cells_V": {"mean": -0.241, "standard_error": 0.066, "cells": 127, "mean_from_the_stack_with_no_layer": 0.026}, "r2SCAN": {"vacuum_step_hafnia_less_silica_eV": -1.409, "slab_gap_eV": 2.434, "highest_filled_state_shares": {"Si": 0.0, "O": 0.95, "Hf": 0.04, "Sm": 0.01, "V": 0.0}, "lowest_empty_state_shares": {"Si": 0.01, "O": 0.28, "Hf": 0.02, "Sm": 0.01, "V": 0.68}, "threshold_shift_V": -0.1, "largest_force_left_eV_per_angstrom": 0.434, "dopants": {"Sm": {"effective_coordination_number": 5.85, "oxygen_bond_angstrom": 2.35, "share_of_its_oxygens_on_Si": 0.24, "share_of_its_oxygens_on_Hf": 0.62}, "V": {"effective_coordination_number": 3.85, "oxygen_bond_angstrom": 1.708, "share_of_its_oxygens_on_Si": 0.31, "share_of_its_oxygens_on_Hf": 0.31}}, "Si_O_Si_bridges": 41, "oxygens_on_one_Si": 15, "O_O_bonds": 0}, "structure_from_the_learned_potentials": {"cell_angstrom": [10.5, 10.5, 30.0], "elements": "Si O O O O O O Si O Si O O Si O Si Si O O O O O O O Si O Si Si Si O Si O O Si O Si O O O Si Si O O O O O O Si Si O O O O O O Si Si O O O O O Si Si O O O O Si O Si O Si O Hf Hf O Hf Hf Hf O O Hf Hf O O Hf Hf O Hf O O O O O O O Hf O Hf Hf O O O Hf O O O O O O Hf O O Hf O O O Hf O O O Hf O O O Hf O Hf O O O O O O O Hf Hf O Hf Hf O O O O O O Sm Sm O V V O O O O Sm O O V O O O O Sm O O V O", "tags": "000101010101000101100110101010011100000101101001111000110010110010111110122221212221221211212122211112212211221111111222222112211121212112212111111111111111111111111111", "positions_angstrom": [[4.192, 7.309, 6.423], [10.113, 2.678, 7.099], [5.676, 0.878, 5.301], [3.852, 5.676, 12.558], [7.445, 2.252, 6.807], [4.848, 8.764, 12.814], [2.158, 2.069, 6.578], [8.356, 1.212, 14.744], [2.629, 6.923, 6.196], [0.486, 8.386, 14.877], [1.363, 6.406, 8.524], [2.273, 5.347, 10.637], [7.486, 5.762, 8.758], [6.693, 7.176, 8.644], [5.198, 10.013, 6.12], [9.289, 0.3, 9.638], [8.448, 8.192, 6.557], [7.7, 5.268, 10.277], [9.248, 6.111, 12.377], [10.499, 6.681, 6.156], [5.989, 3.708, 5.433], [2.103, 2.019, 11.201], [0.386, 7.352, 10.818], [3.377, 1.341, 7.373], [6.653, 10.279, 11.623], [1.363, 6.176, 6.896], [8.126, 10.009, 12.14], [5.959, 2.256, 6.184], [9.766, 2.063, 14.702], [1.162, 3.162, 7.259], [6.44, 9.789, 7.142], [8.322, 0.015, 13.661], [0.942, 5.985, 10.039], [8.52, 8.454, 11.914], [8.837, 1.728, 7.404], [5.156, 6.067, 6.064], [8.263, 9.516, 8.96], [6.666, 4.734, 7.804], [5.213, 7.354, 9.261], [8.948, 4.944, 11.276], [4.788, 8.552, 5.517], [4.288, 0.604, 11.396], [4.783, 5.992, 10.069], [4.737, 2.256, 7.284], [8.198, 0.396, 16.176], [1.644, 3.34, 8.815], [6.424, 5.077, 6.21], [5.142, 9.684, 11.526], [9.182, 0.307, 11.23], [4.212, 3.489, 11.011], [8.502, 3.742, 12.272], [8.926, 6.031, 8.074], [8.643, 1.626, 9.012], [3.774, 10.405, 6.79], [3.678, 2.094, 11.725], [4.365, 8.429, 19.806], [4.245, 7.67, 8.021], [7.83, 5.786, 5.709], [5.087, 8.681, 10.22], [1.404, 4.589, 6.573], [3.954, 2.366, 13.336], [9.869, 7.567, 12.082], [8.938, 6.659, 6.564], [8.978, 0.225, 6.792], [0.14, 8.258, 13.32], [2.813, 1.052, 8.871], [10.265, 4.864, 10.326], [1.638, 1.82, 9.654], [0.394, 0.74, 9.451], [3.808, 5.099, 11.072], [4.453, 7.034, 15.892], [8.029, 9.513, 7.349], [4.421, 9.447, 21.129], [9.606, 1.448, 24.272], [4.358, 9.281, 23.171], [0.86, 7.842, 24.696], [6.107, 1.446, 24.273], [1.854, 0.4, 16.986], [9.606, 6.697, 24.271], [3.185, 7.224, 20.022], [2.608, 8.164, 22.879], [7.856, 9.284, 23.174], [2.608, 6.694, 24.268], [4.394, 4.661, 21.106], [0.854, 5.401, 24.638], [0.857, 4.03, 23.17], [9.496, 5.673, 20.487], [7.852, 5.404, 24.644], [2.623, 0.394, 20.558], [0.854, 9.458, 20.907], [7.858, 2.596, 24.698], [6.096, 1.445, 18.492], [6.108, 2.916, 22.883], [0.615, 9.785, 18.12], [7.859, 7.845, 24.699], [4.357, 7.842, 24.697], [7.856, 4.034, 23.172], [2.713, 4.023, 19.053], [7.584, 8.088, 19.368], [6.116, 0.418, 20.517], [8.576, 9.965, 18.873], [2.608, 2.914, 22.877], [4.355, 2.593, 24.697], [1.248, 8.147, 19.356], [7.852, 0.155, 24.647], [9.595, 0.195, 22.687], [0.953, 1.489, 20.732], [10.069, 4.546, 18.843], [0.86, 2.592, 24.696], [2.603, 0.19, 22.686], [2.568, 5.369, 20.602], [7.687, 9.483, 21.032], [9.723, 7.591, 18.687], [4.362, 2.739, 18.643], [3.032, 9.39, 19.185], [0.811, 6.623, 20.582], [7.936, 4.244, 20.973], [0.858, 9.28, 23.17], [9.606, 8.169, 22.883], [6.103, 0.194, 22.687], [0.854, 0.152, 24.64], [4.357, 4.032, 23.17], [2.604, 5.44, 22.685], [7.73, 1.545, 20.723], [4.35, 1.563, 20.469], [6.108, 6.694, 24.272], [6.101, 5.443, 22.685], [6.27, 5.449, 20.514], [2.546, 1.428, 18.638], [0.322, 4.596, 15.919], [4.358, 0.151, 24.642], [5.645, 9.412, 19.026], [6.108, 8.167, 22.883], [0.771, 2.202, 17.093], [9.595, 5.444, 22.686], [0.873, 2.933, 19.276], [9.452, 0.441, 20.495], [9.607, 2.918, 22.883], [2.608, 1.445, 24.27], [9.353, 9.313, 17.094], [4.357, 5.4, 24.641], [2.113, 7.247, 17.588], [7.963, 6.884, 20.981], [0.877, 4.148, 21.023], [5.604, 7.265, 19.856], [7.736, 5.836, 18.796], [5.015, 6.847, 13.703], [9.157, 5.824, 17.08], [9.655, 1.873, 19.114], [10.152, 3.106, 16.092], [7.602, 4.05, 13.814], [4.271, 2.66, 16.553], [5.778, 4.054, 19.053], [9.918, 7.64, 15.866], [8.714, 3.392, 16.932], [7.821, 3.047, 18.988], [0.432, 9.869, 15.591], [3.446, 9.502, 16.659], [3.058, 7.854, 16.327], [2.019, 7.807, 14.919], [2.582, 1.078, 15.203], [5.206, 0.547, 15.17], [7.238, 2.385, 14.463], [6.158, 10.236, 17.018], [6.264, 4.956, 13.493], [8.373, 4.968, 14.941], [4.095, 1.781, 15.023], [7.508, 8.381, 17.213]]}, "structure_after_r2SCAN": {"cell_angstrom": [10.5, 10.5, 30.0], "elements": "Si O O O O O O Si O Si O O Si O Si Si O O O O O O O Si O Si Si Si O Si O O Si O Si O O O Si Si O O O O O O Si Si O O O O O O Si Si O O O O O Si Si O O O O Si O Si O Si O Hf Hf O Hf Hf Hf O O Hf Hf O O Hf Hf O Hf O O O O O O O Hf O Hf Hf O O O Hf O O O O O O Hf O O Hf O O O Hf O O O Hf O O O Hf O Hf O O O O O O O Hf Hf O Hf Hf O O O O O O Sm Sm O V V O O O O Sm O O V O O O O Sm O O V O", "tags": "000101010101000101100110101010011100000101101001111000110010110010111110122221212221221211212122211112212211221111111222222112211121212112212111111111111111111111111111", "positions_angstrom": [[4.192, 7.309, 6.423], [10.113, 2.678, 7.099], [5.676, 0.878, 5.301], [4.014, 5.752, 12.554], [7.445, 2.252, 6.807], [5.169, 8.706, 12.748], [2.158, 2.069, 6.578], [8.308, 0.891, 14.6], [2.629, 6.923, 6.196], [0.499, 8.255, 14.602], [1.363, 6.406, 8.524], [2.275, 5.449, 10.725], [7.486, 5.762, 8.758], [6.693, 7.176, 8.644], [5.198, 10.013, 6.12], [9.3, 0.283, 9.614], [8.448, 8.192, 6.557], [7.731, 5.208, 10.258], [9.216, 6.02, 12.322], [10.499, 6.681, 6.156], [5.989, 3.708, 5.433], [2.063, 1.983, 11.187], [0.239, 7.303, 10.661], [3.377, 1.341, 7.373], [6.67, 10.359, 11.367], [1.363, 6.176, 6.896], [8.048, 9.865, 11.971], [5.959, 2.256, 6.184], [9.753, 1.669, 14.439], [1.162, 3.162, 7.259], [6.44, 9.789, 7.142], [8.172, -0.317, 13.543], [0.941, 5.954, 10.014], [8.321, 8.277, 11.734], [8.837, 1.728, 7.404], [5.156, 6.067, 6.064], [8.263, 9.516, 8.96], [6.666, 4.734, 7.804], [5.213, 7.354, 9.261], [9.0, 4.832, 11.217], [4.788, 8.552, 5.517], [4.265, 0.574, 11.422], [4.806, 5.98, 10.057], [4.737, 2.256, 7.284], [8.154, 0.086, 16.028], [1.644, 3.34, 8.815], [6.424, 5.077, 6.21], [5.185, 9.688, 11.47], [9.235, 0.129, 11.202], [4.128, 3.499, 10.991], [8.661, 3.582, 12.193], [8.926, 6.031, 8.074], [8.643, 1.626, 9.012], [3.774, 10.405, 6.79], [3.635, 2.08, 11.69], [4.394, 7.893, 19.546], [4.245, 7.67, 8.021], [7.83, 5.786, 5.709], [5.046, 8.687, 10.18], [1.404, 4.589, 6.573], [3.859, 2.355, 13.298], [9.741, 7.493, 11.92], [8.938, 6.659, 6.564], [8.978, 0.225, 6.792], [0.04, 8.268, 13.073], [2.813, 1.052, 8.871], [10.321, 4.771, 10.288], [1.624, 1.814, 9.635], [0.388, 0.74, 9.41], [3.82, 5.129, 11.095], [4.713, 7.047, 15.516], [8.029, 9.513, 7.349], [4.462, 8.894, 20.873], [9.638, 0.896, 24.01], [4.391, 8.729, 22.908], [0.892, 7.29, 24.433], [6.14, 0.894, 24.01], [1.828, 0.096, 16.695], [9.638, 6.145, 24.008], [3.22, 6.672, 19.68], [2.64, 7.613, 22.616], [7.888, 8.732, 22.912], [2.64, 6.142, 24.006], [4.417, 4.104, 20.835], [0.886, 4.85, 24.375], [0.89, 3.479, 22.907], [9.547, 5.114, 20.246], [7.884, 4.852, 24.382], [2.6, -0.141, 20.316], [0.892, 8.911, 20.602], [7.891, 2.044, 24.436], [6.031, 0.891, 18.251], [6.14, 2.365, 22.62], [0.697, 9.332, 17.818], [7.891, 7.294, 24.436], [4.389, 7.291, 24.434], [7.888, 3.482, 22.91], [2.694, 3.522, 18.817], [7.611, 7.551, 19.109], [6.144, -0.13, 20.245], [8.586, 9.436, 18.646], [2.64, 2.362, 22.615], [4.388, 2.041, 24.434], [1.295, 7.644, 19.004], [7.885, -0.397, 24.384], [9.628, -0.357, 22.425], [0.928, 0.975, 20.532], [10.012, 3.975, 18.59], [0.892, 2.041, 24.434], [2.635, -0.362, 22.424], [2.592, 4.858, 20.345], [7.698, 8.942, 20.779], [9.791, 7.142, 18.327], [4.347, 2.216, 18.499], [3.073, 8.878, 18.953], [0.85, 6.094, 20.213], [7.958, 3.712, 20.698], [0.89, 8.729, 22.908], [9.638, 7.617, 22.62], [6.135, -0.358, 22.424], [0.886, -0.4, 24.377], [4.39, 3.48, 22.907], [2.636, 4.888, 22.423], [7.768, 1.006, 20.429], [4.357, 1.01, 20.26], [6.14, 6.142, 24.009], [6.134, 4.891, 22.422], [6.294, 4.907, 20.25], [2.493, 0.941, 18.458], [0.206, 4.283, 15.375], [4.39, -0.4, 24.38], [5.674, 8.839, 18.756], [6.141, 7.615, 22.621], [0.872, 1.952, 16.799], [9.627, 4.892, 22.423], [0.87, 2.432, 19.049], [9.486, -0.08, 20.239], [9.639, 2.366, 22.62], [2.64, 0.893, 24.007], [9.373, 8.941, 16.862], [4.389, 4.849, 24.379], [2.32, 6.91, 17.168], [8.058, 6.37, 20.71], [0.882, 3.644, 20.774], [5.641, 6.742, 19.691], [7.692, 5.379, 18.531], [5.667, 6.66, 13.439], [9.021, 5.519, 16.684], [9.736, 1.26, 18.753], [10.216, 2.768, 15.746], [7.491, 3.729, 13.564], [4.117, 2.142, 16.428], [5.773, 3.544, 18.783], [10.006, 7.371, 15.541], [8.739, 3.053, 16.505], [7.862, 2.521, 18.618], [0.335, 9.696, 15.37], [3.502, 9.274, 16.474], [3.186, 7.656, 15.941], [2.064, 7.791, 14.603], [2.551, 0.622, 14.856], [5.208, 0.303, 14.801], [7.232, 2.097, 14.294], [6.029, 9.67, 16.657], [6.153, 4.302, 12.849], [7.8, 4.974, 14.674], [4.017, 1.45, 14.816], [7.59, 7.864, 16.891]]}, "notes_on_the_results": {"known_limit": "Where our DFT code holds a lanthanide's 4f shell in the core, it uses pslibrary's PAW files with an added f projector. That projector was set by agreement with VASP, so a repeat in VASP isn't wholly independent. "}, "run_times": ["melt and quench of 2 cells with the learned potential PET-MAD, 64 runs (168 atoms): 2,203 to 5,305 s each on 4 vCPUs (AMD EPYC, Intel Xeon).", "r²SCAN relaxation in our DFT code, 128 runs (168 atoms): 153 to 782 s each on 16 vCPUs (AMD EPYC, Intel Xeon).", "HSE06 single point in our DFT code, 4 runs (168 atoms): 536 to 917 s each on 16 vCPUs (AMD EPYC)."]}